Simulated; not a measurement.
{"formula": "Cs4RbReO6", "space_group": "C2/m", "property": "band gap", "method": {"name": "HSE06, without phonons or spin–orbit coupling, but for the values that name the coupling", "program": "dft", "known_error": "In our tests on 25 oxides of early transition metals to which it gave 2 to 4 eV, HSE06 missed the measured gap, mostly an edge of absorption, by 0.4 eV on average, and was usually too wide."}, "notes": ["HSE06's band edges were sought on its k-mesh, at points where the ground state's bands lie at or near their edges, and where its own levels pointed to a narrower gap. So a place that symmetry doesn't fix is usually taken from those bands, and is only rough.", "The change that spin–orbit coupling makes to the gap is from HSE06 made self-consistent with it.", "Coordinates of k are in the reciprocal axes of the conventional cell."], "values": {"band_gap_eV": 3.56, "gap_type": "indirect", "valence_top_at": "near k = (0.14, 0.03, 0.29)", "conduction_bottom_at": "zone-boundary point k = (0, 1, 0)", "least_direct_gap_eV": 3.63, "least_direct_gap_at": "Γ", "band_gap_with_spin_orbit_eV": 3.52, "least_direct_gap_with_spin_orbit_eV": 3.6}, "structure": {"cell": {"a": 6.897, "b": 12.053, "c": 6.65, "beta": 111.91}, "sites": [["Cs", "4g", 0, 0.3353, 0], ["Cs", "4h", 0, 0.1669, 0.5], ["Rb", "2a", 0, 0, 0], ["Re", "2d", 0, 0.5, 0.5], ["O", "4i", 0.337, 0, 0.6764], ["O", "8j", 0.1758, 0.3892, 0.6801]], "relaxed_in": "r²SCAN", "starting_structure": "a calculated one from the Open Quantum Materials Database"}, "ground_state": {"method": "r²SCAN", "program": "dft", "energy_above_hull_meV_per_atom": 5, "band_gap_eV": 2.64, "band_gap_with_spin_orbit_eV": 2.6, "magnetic_order": "none"}, "run_times": {"this_property": ["HSE06 single point with band energies, 2 runs (12 atoms): 13 s (20 k-points, bands at 1 k-point) and 24 s (36 k-points, bands at 4 k-points) on 16 vCPUs (Intel Xeon).", "HSE06+SOC single point with band energies (12 atoms, 20 k-points, bands at 1 k-point): 1.9 min on 16 vCPUs (Intel Xeon).", "Together these used 40 vCPU-minutes."]}}